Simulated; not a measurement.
{"formula": "Mn2Pd5Zn", "space_group": "Pbam", "property": "Bader charges", "method": {"name": "r²SCAN, with Bader's analysis of the density", "program": "our DFT code", "known_error": "In our tests on over 100 crystals, our DFT code's and VASP's mean charges of an element differed by 0.01 e in the median, and by about 0.3 e at most, in perchlorates, where our DFT code's match a calculation with all the electrons."}, "notes": ["Sites are numbered by element in the order of the structure's list, and are given only where an element's atoms differ by 0.05 e or more.", "A Bader charge is not an oxidation state: in a salt it's usually smaller, and in an alloy it also counts how the atoms share the space.", "Our own script averages the atoms' charges, and gives any maximum of the density on a bond between two like atoms of a non-metal or metalloid to those atoms.", "Electrons between the atoms, as in an electride, count as an atom's unless the density has a maximum there.", "The remaining notes are on the crystal's structure and ground state.", "r²SCAN can give a metal moments that are too large, or that the real one lacks, and can choose the wrong order."], "values": {"mean_charges_e": {"Mn": 0.93, "Pd": -0.46, "Zn": 0.43}, "charges_of_unlike_sites_e": {"Pd1": -0.46, "Pd2": -0.49, "Pd3": -0.42}, "mean_basin_volumes_Å3": {"Mn": 10.9, "Pd": 16.8, "Zn": 11.4}}, "structure": {"cell": {"a": 5.419, "b": 10.694, "c": 4.035}, "sites": [["Mn", "4g", 0.1942, 0.1355, 0], ["Pd", "2b", 0, 0, 0.5], ["Pd", "4g", 0.1981, 0.3883, 0], ["Pd", "4h", 0.0633, 0.743, 0.5], ["Zn", "2d", 0, 0.5, 0.5]], "relaxed_in": "r²SCAN", "starting_structure": "a calculated one from the Alexandria database"}, "ground_state": {"method": "r²SCAN", "program": "our DFT code", "energy_above_hull_meV_per_atom": 0, "magnetic_order": "ferromagnetic"}, "run_times": {"this_property": ["Our DFT code, r²SCAN single point with Bader charges (16 atoms, 378 k-points, spin-polarised): 77 s on 16 vCPUs (Intel Xeon)."]}}